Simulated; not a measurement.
{"formula": "CaSeO4", "space_group": "P2_1/c", "property": "Seebeck coefficient against doping and temperature", "of": {"carriers": "electrons"}, "method": {"name": "Boltzmann equation at a constant relaxation time, on r²SCAN's bands with spin–orbit coupling", "program": "The DFT code and BoltzTraP2 26.3.1", "known_error": "In our only tests with gaps over 1 eV in r²SCAN, on three oxides and TiCoSb, whose gaps reach 2.2 eV, it fell short of all 14 measured coefficients, typically by a third."}, "notes": ["BoltzTraP2 interpolated the bands from 149 k-points that symmetry leaves distinct, and misses further points near the edges by about 1 meV.", "Each mass is that of one parabolic band with as many electrons and the same conductivity or Seebeck coefficient.", "The values without an axis are for grains of all orientations side by side. In so low a symmetry the axes are the conductivity's principal ones, which are found anew at each doping and temperature.", "While one sign of carrier conducts, the coefficient depends on how the relaxation time changes with energy, and not on its length. The second set of values has scattering in proportion to the density of states, which in doped crystals missed measurements by more, nearly always falling short, and sometimes had the wrong sign.", "The highest power factor is sought among the dopings of 10¹⁷ to 10²¹ per cm³ that give the coefficient the carriers' own sign, and leave the Fermi level within 0.5 eV of the gap.", "Doping only moves the Fermi level in the static crystal's bands, which is crude at 10²¹ per cm³. Phonon drag and polarons are left out, and whether the crystal can be so doped or so heated isn't calculated.", "The remaining notes are on the crystal's structure and ground state.", "A real form can lie above another if it is made at high pressure or temperature. DFT can also misrank two forms, as r²SCAN puts rutile above anatase, and hcp Co above bcc.", "The gap in r²SCAN is typically 20 to 30% too narrow, by our tests."], "caution": "Some of these results are doubtful; see the notes after them.", "values": {"net_doping_per_cm3": [1e+18, 1e+19, 1e+20, 1e+21], "seebeck_coefficient_microvolt_per_K": {"300 K": [-418, -226, -77, null], "600 K": [-509, -313, -136, null], "900 K": [-564, -367, -181, null]}, "seebeck_coefficient_with_scattering_by_density_of_states_microvolt_per_K": {"300 K": [-367, -180, -47, null], "600 K": [-457, -262, -93, null], "900 K": [-508, -312, -129, null]}, "seebeck_coefficient_by_axis_microvolt_per_K": {"best conducting": {"300 K": [-418, -226, -76, null], "600 K": [-509, -313, -137, null], "900 K": [-564, -367, -182, null]}, "second": {"300 K": [-418, -226, -77, null], "600 K": [-510, -314, -136, null], "900 K": [-564, -367, -181, null]}, "third": {"300 K": [-418, -226, -76, null], "600 K": [-509, -313, -136, null], "900 K": [-564, -367, -181, null]}}, "conductivity_over_relaxation_time_1e18_per_ohm_m_s": {"300 K": [0.049, 0.49, 4.6, null], "600 K": [0.046, 0.46, 4.4, null], "900 K": [0.044, 0.44, 4.2, null]}, "conductivity_over_relaxation_time_by_axis_1e18_per_ohm_m_s": {"best conducting": {"300 K": [0.052, 0.51, 4.8, null], "600 K": [0.049, 0.49, 4.6, null], "900 K": [0.046, 0.46, 4.4, null]}, "second": {"300 K": [0.05, 0.49, 4.6, null], "600 K": [0.047, 0.47, 4.5, null], "900 K": [0.044, 0.44, 4.2, null]}, "third": {"300 K": [0.046, 0.45, 4.2, null], "600 K": [0.043, 0.43, 4.1, null], "900 K": [0.041, 0.41, 3.9, null]}}, "fermi_level_above_the_conduction_band_bottom_eV": {"300 K": [-0.06, 0.01, 0.13, null], "600 K": [-0.18, -0.05, 0.11, null], "900 K": [-0.32, -0.13, 0.08, null]}, "conductivity_mass_in_electron_masses": {"300 K": [0.58, 0.58, 0.62, null], "600 K": [0.61, 0.61, 0.64, null], "900 K": [0.64, 0.65, 0.68, null]}, "seebeck_mass_in_electron_masses": {"300 K": [0.56, 0.56, 0.57, null], "600 K": [0.57, 0.57, 0.58, null], "900 K": [0.58, 0.58, 0.58, null]}, "highest_power_factor_over_relaxation_time_1e10_W_per_m_K2_s": {"300 K": 3.0, "600 K": 8.2, "900 K": 14}, "doping_at_that_power_factor_per_cm3": {"300 K": 3e+19, "600 K": 1e+20, "900 K": 2e+20}, "seebeck_coefficient_at_that_power_factor_microvolt_per_K": {"300 K": -136, "600 K": -136, "900 K": -141}, "gap_of_these_bands_eV": 4.54}, "structure": {"cell": {"a": 6.691, "b": 7.088, "c": 8.316, "beta": 127.12}, "sites": [["Ca", "4e", 0.1876, 0.149, 0.2788], ["Se", "4e", 0.3107, 0.6621, 0.195], ["O", "4e", 0.1197, 0.6546, 0.607], ["O", "4e", 0.1772, 0.5008, 0.2438], ["O", "4e", 0.3432, 0.6018, 0.0208], ["O", "4e", 0.3993, 0.2095, 0.1131]], "relaxed_in": "r²SCAN", "starting_structure": "a calculated one from the Materials Project"}, "ground_state": {"method": "r²SCAN", "program": "dft", "energy_above_hull_meV_per_atom": 8, "magnetic_order": "none"}, "notes_on_the_results": {"notes": ["The bands have a gap of 4.54 eV, against a gap of 4.54 eV without spin–orbit coupling.", "Within 0.3 eV of their bottom, the conduction bands have minima at Γ (one valley).", "A null Seebeck coefficient at one doping is where the Fermi level would lie over 0.5 eV beyond the gap, which wasn't calculated.", "The remaining notes are on the crystal's structure and ground state.", "The crystal lies 8 meV per atom above another structure of this formula, one from the Materials Project in space group Cmce."]}, "run_times": {"this_property": ["r²SCAN+SOC single point with band energies, 3 runs (24 atoms, 36 k-points): from 31 s (bands at 44 k-points) to 65 s (bands at 87 k-points) on 16 vCPUs (AMD EPYC), summing to 2.1 min.", "BoltzTraP2, band interpolation and Boltzmann transport (24 atoms, 18 bands, 149 irreducible k-points): 6 s on 4 vCPUs (AMD EPYC).", "BoltzTraP2, band interpolation and search for valleys (24 atoms, 18 bands, 149 irreducible k-points): 3 s on 4 vCPUs (AMD EPYC).", "Together these used 34 vCPU-minutes."]}}